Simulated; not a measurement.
{"formula": "Ca2Cu3Ge2", "space_group": "C2/m", "property": "electric field gradients and quadrupole couplings", "method": {"name": "r²SCAN", "program": "dft", "known_error": "In our tests on 74 crystals, 83 quadrupole couplings of various elements lay typically 10% from the measured ones, and within 25% four times in five, though small ones can be far off."}, "notes": ["The gradients are for atoms at rest. Vzz is the tensor's principal value of largest size. A coupling is the size of eQVzz/h, for the isotope's tabulated quadrupole moment Q (Stone, IAEA, INDC(NDS)-0833, 2021). A site's number counts its element's sites in the structure's order."], "caution": "Some of these results are doubtful; see the notes after them.", "structure": {"cell": {"a": 10.433, "b": 4.145, "c": 6.487, "beta": 115.48}, "sites": [["Ca", "4i", 0.3519, 0, 0.2423], ["Cu", "2a", 0, 0, 0], ["Cu", "4i", 0.099, 0, 0.418], ["Ge", "4i", 0.3606, 0, 0.7633]], "relaxed_in": "r²SCAN", "starting_structure": "a calculated one from the Alexandria database"}, "values": {"sites": {"Ca": {"Vzz_1e21_V_per_m2": 1.56, "asymmetry": 0.19, "isotope": "43Ca", "quadrupole_coupling_size_MHz": 1.54, "highest_NQR_line_MHz": 0.329}, "Cu1": {"Vzz_1e21_V_per_m2": 4.28, "asymmetry": 0.7, "Vzz_axis": "at 77° to its shortest bond (to Cu)", "isotope": "63Cu", "quadrupole_coupling_size_MHz": 22.8, "highest_NQR_line_MHz": 12.3}, "Cu2": {"Vzz_1e21_V_per_m2": 3.02, "asymmetry": 0.62, "Vzz_axis": "towards a neighbouring Ge", "isotope": "63Cu", "quadrupole_coupling_size_MHz": 16.0, "highest_NQR_line_MHz": 8.52}, "Ge": {"Vzz_1e21_V_per_m2": 11.3, "asymmetry": 0.74, "isotope": "73Ge", "quadrupole_coupling_size_MHz": 53.5, "highest_NQR_line_MHz": 8.51}}}, "ground_state": {"method": "r²SCAN", "program": "dft", "energy_above_hull_meV_per_atom": 107, "magnetic_order": "none"}, "notes_on_the_results": {"notes": ["By Löwdin's projections, Cu1's d orbitals hold 9.73 electrons, and dxy + dx²−y² − (dxz + dyz)/2 − dz² is −0.08, with z along the axis of Vzz; Cu2's d orbitals hold 9.73 electrons, and dxy + dx²−y² − (dxz + dyz)/2 − dz² is 0.00, with z along the axis of Vzz. These counts move charge from anions to cations, so they compare only between sites with like neighbours, and to about 0.03 electron. A positive imbalance makes Vzz more positive, but uneven p orbitals, which aren't counted, often outweigh it.", "At Ca and Ge, a coarser mesh of k-points may change the gradient by up to a quarter, or by 0.04 × 10²¹ V/m² where it is small."]}, "run_times": {"this_property": ["r²SCAN single point with electric field gradients, 2 runs (7 atoms): 20 s (1,470 k-points) and 29 s (3,360 k-points) on 16 vCPUs (AMD EPYC).", "r²SCAN single point (7 atoms, 720 k-points): 19 s on 16 vCPUs (AMD EPYC).", "Together these used 18 vCPU-minutes."]}}